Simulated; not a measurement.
{"formula": "ZrHSeCl", "space_group": "R3m", "property": "band gap under pressure", "method": {"name": "r²SCAN+rVV10, from cells of slightly less and more volume with the shape and atoms relaxed, at 0 K", "program": "dft", "known_error": "In our tests of r²SCAN on nine mostly stiff crystals without moments, the gap's dE/d ln V was on average 1.0 eV from the measured one and its dE/dP 7 meV per GPa, though a soft crystal's error per GPa can be many times that."}, "notes": ["Its molecules, chains or layers are only weakly bound to one another, so the modulus, and any slope per GPa, is rough.", "The remaining notes are on the crystal's structure and ground state.", "The gap in r²SCAN+rVV10 is typically 20 to 30% too narrow, by our tests."], "caution": "Some of these results are doubtful; see the notes after them.", "values": {"gap_slope_with_pressure_meV_per_GPa": -12.7, "gap_slope_with_log_volume_eV": 0.4, "least_direct_gap_slope_with_log_volume_eV": -0.25, "hydrostatic_bulk_modulus_GPa": 31.6}, "structure": {"cell": {"a": 3.546, "c": 19.862}, "sites": [["Zr", "3a", 0, 0, 0], ["H", "3a", 0, 0, 0.3357], ["Se", "3a", 0, 0, 0.5786], ["Cl", "3a", 0, 0, 0.7551]], "relaxed_in": "r²SCAN+rVV10", "starting_structure": "a calculated one from the Alexandria database"}, "ground_state": {"method": "r²SCAN+rVV10", "program": "dft", "energy_above_hull_meV_per_atom": 0, "band_gap_eV": 2.15, "magnetic_order": "none"}, "notes_on_the_results": {"notes": ["With 2% less and more volume (steps of 0.02 in ln V), and the shape and atoms relaxed, the pressure changes by +0.72 and −0.54 GPa, which is a bulk modulus of 31.6 GPa. Each 1% of volume changes a by 0.11% and c by 0.78%.", "The r²SCAN+rVV10 gap changes by −6 meV when squeezed and by +10 meV when stretched, so dE/d ln V is 0.40 eV and dE/dP is −12.7 meV per GPa.", "The least direct gap changes by +6 meV when squeezed and by −4 meV when stretched, so its dE/d ln V is −0.25 eV and its dE/dP is 8.0 meV per GPa.", "A slope of under 1 eV in the volume is within the method's error, so even its sign is unsure."]}, "run_times": {"this_property": ["r²SCAN+rVV10 relaxation in a fixed cell, 5 runs (4 atoms, 578 k-points): from 9 s (1 step) to 18 s (5 steps) on 4 vCPUs (Intel Xeon), summing to 65 s.", "r²SCAN+rVV10 single point with band energies, 3 runs (4 atoms, 196 k-points, bands at 40 k-points): 7 s each on 4 vCPUs (Intel Xeon), summing to 21 s.", "Together these used 5.7 vCPU-minutes."]}}